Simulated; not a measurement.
{"formula": "Cs2AgPbF6", "space_group": "Fm-3m", "property": "phonon spectrum", "method": {"name": "harmonic phonons by finite displacements in r²SCAN", "program": "The DFT code for the forces and phonopy 4.13 for the interpolation, with our own scripts for the force constants and sums", "known_error": "In our tests on crystals that r²SCAN makes metals without moments, the entropy at 298 K was typically 2% from the measured one and at worst 13% too low (13 crystals), the highest optical frequency at Γ, without any longitudinal shift, typically 4% and at worst 14% (14), and the zone's boundary wasn't tested."}, "notes": ["The force constants are from frozen waves at 3 distinct wavevectors, on a superlattice that is at least 13 Å across.", "The electrons are smeared by 0.15 eV, which weakens any anomaly that comes from the Fermi surface.", "The sums over the modes are given whether or not the crystal survives to each temperature, and leave out anharmonicity, thermal expansion and the electrons' part.", "The k-points can move a metal's low modes far: in our tests a denser mesh raised one by half in one metal, and made a large imaginary one real in another.", "An instability that the Fermi surface causes between the calculated wavevectors could be missed, as could a weak one to a uniform strain.", "The Debye temperature is that of a Debye spectrum with the same mean frequency, and can lie far from the usual one, which rests on the sound waves.", "The dispersion's lines are in the reciprocal axes of the conventional cell, and run from Γ up to the wave that doubles the primitive cell. A point with * is interpolated, which is least sure for the lowest branches, and can make a real mode imaginary.", "The vibrations are calculated without spin–orbit coupling, which can shift them with such heavy atoms."], "caution": "Some of these results are doubtful; see the notes after them.", "values": {"has_imaginary_modes": false, "highest_frequency_cm-1": 358, "optical_frequencies_at_gamma_cm-1": [62, 62, 62, 65, 65, 65, 67, 67, 67, 113, 113, 113, 128, 128, 128, 144, 144, 144, 157, 157, 157, 299, 299, 299, 301, 301, 313], "frequencies_at_zone_boundary_cm-1": {"L": [40, 40, 50, 51, 54, 54, 76, 76, 88, 90, 92, 92, 94, 101, 101, 101, 129, 129, 130, 130, 154, 154, 167, 188, 211, 211, 271, 274, 355, 355], "X": [44, 44, 50, 50, 50, 58, 61, 61, 65, 70, 108, 108, 110, 110, 113, 123, 128, 128, 130, 130, 152, 158, 158, 188, 199, 296, 300, 300, 305, 342]}, "dispersion_cm-1": {"(ζ, 0, 0)": {"ζ = 0": [0, 0, 0, 62, 62, 62, 65, 65, 65, 67, 67, 67, 113, 113, 113, 128, 128, 128, 144, 144, 144, 157, 157, 157, 299, 299, 299, 301, 301, 313], "ζ = 1/2*": [25, 25, 54, 56, 58, 58, 63, 63, 68, 74, 85, 85, 108, 114, 114, 118, 127, 127, 135, 135, 161, 161, 164, 174, 208, 295, 295, 297, 297, 351], "ζ = 1": [44, 44, 50, 50, 50, 58, 61, 61, 65, 70, 108, 108, 110, 110, 113, 123, 128, 128, 130, 130, 152, 158, 158, 188, 199, 296, 300, 300, 305, 342]}, "(ζ, ζ, 0)": {"ζ = 0": [0, 0, 0, 62, 62, 62, 65, 65, 65, 67, 67, 67, 113, 113, 113, 128, 128, 128, 144, 144, 144, 157, 157, 157, 299, 299, 299, 301, 301, 313], "ζ = 1/2*": [34, 39, 52, 53, 55, 56, 59, 76, 77, 83, 87, 92, 98, 105, 111, 116, 125, 132, 138, 141, 144, 149, 178, 187, 212, 215, 282, 295, 334, 358], "ζ = 1": [44, 44, 50, 50, 50, 58, 61, 61, 65, 70, 108, 108, 110, 110, 113, 123, 128, 128, 130, 130, 152, 158, 158, 188, 199, 296, 300, 300, 305, 342]}, "(ζ, ζ, ζ)": {"ζ = 0": [0, 0, 0, 62, 62, 62, 65, 65, 65, 67, 67, 67, 113, 113, 113, 128, 128, 128, 144, 144, 144, 157, 157, 157, 299, 299, 299, 301, 301, 313], "ζ = 1/4*": [25, 25, 47, 57, 59, 59, 60, 70, 70, 73, 77, 77, 108, 116, 116, 125, 125, 129, 137, 137, 151, 156, 156, 175, 241, 241, 285, 293, 341, 341], "ζ = 1/2": [40, 40, 50, 51, 54, 54, 76, 76, 88, 90, 92, 92, 94, 101, 101, 101, 129, 129, 130, 130, 154, 154, 167, 188, 211, 211, 271, 274, 355, 355]}}, "density_of_states": {"bin_width_cm-1": 20, "percent_of_modes": [0, 3, 17, 11, 9, 12, 14, 7, 3, 5, 1, 2, 1, 1, 6, 1, 2, 4]}, "mean_frequency_cm-1": 136, "mean_frequency_by_element_cm-1": {"Cs": 57, "Ag": 126, "Pb": 101, "F": 171}, "debye_temperature_of_the_mean_frequency_K": 262, "widest_gap_cm-1": 0, "zero_point_energy_meV_per_atom": 25.4, "vibrational_free_energy_meV_per_atom": {"50 K": 24, "100 K": 18, "200 K": -8, "298 K": -45, "600 K": -203, "1000 K": -471}, "vibrational_entropy_J_per_K_mol_atoms": {"50 K": 7.1, "100 K": 17.3, "200 K": 31.6, "298 K": 40.8, "600 K": 57.8, "1000 K": 70.5}, "isochoric_heat_capacity_J_per_K_mol_atoms": {"50 K": 11.1, "100 K": 18.1, "200 K": 22.5, "298 K": 23.8, "600 K": 24.6, "1000 K": 24.8}, "isochoric_specific_heat_at_298_K_J_per_g_K": 0.342, "mean_on_site_force_constant_N_per_m": {"Cs": 28, "Ag": 122, "Pb": 182, "F": 41}, "rms_displacement_along_one_axis_at_298_K_Å": {"Cs": 0.149, "Ag": 0.106, "Pb": 0.109, "F": 0.174}, "rms_displacement_along_one_axis_at_0_K_Å": {"Cs": 0.049, "Ag": 0.04, "Pb": 0.035, "F": 0.082}}, "structure": {"cell": {"a": 9.216}, "sites": [["Cs", "8c", 0.25, 0.25, 0.25], ["Ag", "4a", 0, 0, 0], ["Pb", "4b", 0.5, 0.5, 0.5], ["F", "24e", 0.2495, 0, 0]], "relaxed_in": "r²SCAN", "starting_structure": "a calculated one from the Open Quantum Materials Database"}, "ground_state": {"method": "r²SCAN", "program": "dft", "energy_above_hull_meV_per_atom": 6, "magnetic_order": "none"}, "notes_on_the_results": {"notes": ["The zone's boundary is listed only where a wave doubles the cell. The softest mode there has 58% of its kinetic energy on Cs, 30% on Pb and 12% on F, and moves the atoms mostly across the wavevector. Cs moves furthest.", "The spectrum has no gap wider than 6 cm⁻¹.", "It's calculated as a metal, without LO–TO splitting, so if the real crystal has a gap, the top of each band of modes may be too low.", "The remaining notes are on the crystal's structure and ground state.", "The crystal's relaxation began in space group Immm with 10 atoms in the primitive cell, and ended within 0.03 Å of the higher symmetry of space group Fm-3m.", "In our runs, under 1% of the halogen-rich crystals that began from a measured structure were metals without moments. So the real crystal may distort, split its valences or take moments, and have a gap, though HSE06 seldom opened one in such a metal's own structure."]}, "run_times": {"this_property": ["r²SCAN single point (10 atoms, 8×8×8 k-mesh): 15 s on 4 vCPUs (Intel Xeon).", "r²SCAN single point, 12 runs: from 13 s (10 atoms, 8×8×8 k-mesh) to 84 s (20 atoms, 256 k-points) on 16 vCPUs, summing to 7.0 min.", "phonopy, phonon spectrum and thermal properties from given force constants (10 atoms): 2 s on 4 vCPUs (Intel Xeon).", "phonopy, phonon density of states from given force constants (10 atoms): 2 s on 4 vCPUs (Intel Xeon).", "phonopy, phonon dispersion from given force constants (10 atoms): 1 s on 4 vCPUs (Intel Xeon).", "Together these used 1.9 vCPU-hours."]}}